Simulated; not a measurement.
{"material": "bilayer NbO₂I", "family": "bilayers of layered halides, oxides and other crystals", "design": {"layer": "NbO2I"}, "joint": "bilayer NbO₂I", "method": "Two layers in vacuum, at 0 K, with their atoms and lattice relaxed in r²SCAN+rVV10 (PAW, 500 eV, and 700 eV for the lattice). They are also pressed up to 1.2 Å closer and relaxed again, and the lower minimum is kept. Stiffnesses are those between the layers' centres of mass, with each plane of atoms free to move as a whole, and that for shear is the mean of two directions. The parted layers keep the joint's lattice. Where a crystal has two unlike gaps that alternate, only one is calculated. Band gaps are found on a k-mesh, where any spin–orbit shift is r²SCAN's, and any shift to HSE06 is interpolated from a mesh that may be coarser. Energies and forces have no spin–orbit coupling or dipole correction. No other stacking, magnetic order or charge-density wave is sought.", "check_against_measurements": {"summary": "The gap was compared with those of 43 bulk crystals (Crystallography Open Database), 36 of them with halogens outermost. On the 40 that gave a value it was 0.02 Å too wide on average, and 0.11 Å off in a change between two of them, against 1.0 Å for predicting none. Only three had gaps under 2 Å, which came out about 0.16 Å too narrow, and without them the error is 0.09 Å against 0.46. All but one had at most 8 atoms in a layer's cell, as only half of the list does. The comparison leaves out hydroxides, which are unchecked, and five layers with pnictogens outermost that had been compared earlier, one of which was 1.1 Å wider than its bulk crystal. The stiffnesses were compared with 13 crystals' each, nearly all from a bulk crystal's elastic constants or vibrations, which needn't be a bilayer's. A change in the shear stiffness was off by a factor of 2.3, against 2.7 for predicting none, and one in the normal stiffness by a factor of 2.6, which is no better than predicting none. Without that same pnictogen the factors are 1.5 and 1.9. The work of separation is unchecked.", "properties": {"gap between the layers": {"bar": "met", "least_change_taken_as_resolved": "0.35 Å"}}, "failed": {"normal stiffness": "an error in a change of 0.96 in the logarithm, against a bar of 0.25 and 0.88 for predicting no change"}}, "start": "The layers began as they lie in a library's structure of the crystal, in space group 62, which a learned potential had relaxed. Their gap began at 3.41 Å. Once relaxed, they were pressed 1.2 Å closer and relaxed again, which led to the same energy, within 0.002 J/m².", "spins": "The calculation has no spin polarisation, since parallel spins didn't lower the energy of one layer, as it began, by over 5 meV a cell.", "k_mesh": [14, 14], "values": {"normal_stiffness_GPa_per_nm": 40.9, "breathing_mode_per_cm": 20.1, "breathing_mode_share_of_rigid_motion": 1.0, "shear_stiffness_GPa_per_nm": 15.9, "shear_modes_per_cm": [11.7, 13.3], "gap_between_outermost_nuclei_angstrom": 3.153, "nearest_atoms": "I–I", "nearest_distance_angstrom": 4.16, "work_of_separation_J_per_m2": 0.272, "rigid_pull_angstrom_and_J_per_m2": [[-0.3655, 0.0399], [-0.1855, 0.0088], [-0.0055, 0.0], [0.1745, 0.0058], [0.3545, 0.0204], [0.5345, 0.0398], [0.7145, 0.0612], [0.8945, 0.0827], [1.0745, 0.1033]], "one_layer_as_it_lies_in_the_joint": {"method": "HSE06 plus r²SCAN's spin–orbit shift", "band_gap_eV": 1.76}, "bilayer": {"method": "HSE06 plus r²SCAN's spin–orbit shift", "band_gap_eV": 1.72}}, "structure_before_relaxing": {"lattice_angstrom": [[3.8332, 0.0, 0.0], [0.0, 4.0096, 0.0], [0.0, 0.0, 32.4]], "symbols": ["Nb", "Nb", "O", "I", "O", "O", "O", "I", "Nb", "O", "O", "I", "Nb", "O", "O", "I"], "positions_angstrom": [[2.875, 2.215, 12.231], [0.958, 1.795, 9.417], [2.875, 2.012, 10.151], [0.958, 1.993, 14.494], [2.875, 0.013, 12.363], [0.958, 1.997, 11.498], [0.958, 3.996, 9.286], [2.875, 2.016, 7.155], [0.958, 0.21, 20.169], [0.958, 0.008, 22.249], [0.958, 2.018, 20.037], [2.875, 3.998, 17.906], [2.875, 3.8, 22.983], [2.875, 4.002, 20.902], [2.875, 1.991, 23.114], [0.958, 0.011, 25.245]], "layer": [0, 0, 0, 0, 0, 0, 0, 0, 1, 1, 1, 1, 1, 1, 1, 1]}, "structure": {"lattice_angstrom": [[3.7608, 0.0, 0.0], [0.0, 3.9187, 0.0], [0.0, 0.0, 32.4]], "symbols": ["Nb", "Nb", "O", "I", "O", "O", "O", "I", "Nb", "O", "O", "I", "Nb", "O", "O", "I"], "positions_angstrom": [[2.821, 2.146, 12.347], [0.94, 1.774, 9.574], [2.821, 1.98, 10.287], [0.94, 1.953, 14.626], [2.821, 0.016, 12.476], [0.94, 1.939, 11.634], [0.94, 3.904, 9.449], [2.821, 1.963, 7.295], [0.94, 0.187, 20.058], [0.94, 0.02, 22.118], [0.94, 1.975, 19.93], [2.821, 3.912, 17.779], [2.821, 3.733, 22.832], [2.821, 3.899, 20.772], [2.821, 1.945, 22.956], [0.94, 0.004, 25.11]], "layer": [0, 0, 0, 0, 0, 0, 0, 0, 1, 1, 1, 1, 1, 1, 1, 1]}, "run_times": ["r²SCAN+rVV10 single points, 2 runs (8 atoms): 8 to 15 s each on 16 vCPUs (AMD EPYC).", "r²SCAN+rVV10 relaxation of the lattice in the DFT code, 2 runs (16 atoms): 279 to 355 s each on 16 vCPUs (AMD EPYC).", "r²SCAN+rVV10 relaxation, 3 runs (8 to 16 atoms): 26 to 92 s each on 16 vCPUs (AMD EPYC, Intel Xeon).", "r²SCAN+rVV10 single points, 12 runs (16 atoms): 40 to 780 s each on 16 vCPUs (AMD EPYC, Intel Xeon).", "r²SCAN+rVV10 band edges, 4 runs (8 to 16 atoms): 8 to 18 s each on 16 vCPUs (AMD EPYC).", "r²SCAN spin–orbit band edges (8 atoms): 127 s on 16 vCPUs (Intel Xeon).", "HSE06 band edges, 2 runs (8 to 16 atoms): 51 to 110 s each on 16 vCPUs (AMD EPYC).", "r²SCAN spin–orbit band edges (16 atoms): 63 s on 60 vCPUs (AMD EPYC)."]}